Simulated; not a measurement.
{"formula": "Zr(HPO4)2", "space_group": "I4_1cd", "property": "lattice thermal conductivity", "of": {"temperature_K": 300}, "method": {"name": "the phonons' Boltzmann equation with three-phonon, four-phonon and isotope scattering, and wave-like tunnelling between branches, on forces from r²SCAN", "program": "The DFT code, phono3py 4.13 and FourPhonon 1.3, with our own scripts for the force constants", "known_error": "In our tests near 300 K, some in PBEsol, crystals that were too anharmonic for this method or had imaginary modes came out at 0.3 to 4 times the measured value."}, "notes": ["An element's sites are numbered in the order in which the structure lists them.", "Wavevectors q are in the reciprocal axes of the conventional cell.", "The remaining notes are on the crystal's structure and ground state.", "The gap in r²SCAN is typically 20 to 30% too narrow, by our tests."], "caution": "Some of these results are doubtful; see the notes after them.", "values": {"conductivity_W_per_m_K": null}, "structure": {"cell": {"a": 11.334, "c": 10.802}, "sites": [["Zr", "8a", 0, 0, 0], ["H", "16b", 0.2065, 0.2366, 0.3417], ["P", "16b", 0.0393, 0.1963, 0.2528], ["O", "16b", 0.0053, 0.1293, 0.865], ["O", "16b", 0.0173, 0.3177, 0.7475], ["O", "16b", 0.0199, 0.1293, 0.1333], ["O", "16b", 0.1789, 0.21, 0.261]], "relaxed_in": "r²SCAN", "starting_structure": "a measured one from the Crystallography Open Database"}, "ground_state": {"method": "r²SCAN", "program": "dft", "energy_above_hull_meV_per_atom": 2, "magnetic_order": "none"}, "notes_on_the_results": {"notes": ["The conductivity isn't settled, since the calculation gives its phonons a mean width of 29.8% of their frequencies, counting none as over 100%, which is too wide for the method, whose limit is 8%. That width may be the method's error, since the crystal has stiff bonds, with phonons up to 3634 cm⁻¹, and where such bonds swing, as in a molecular ion, this method can overstate four-phonon scattering. Without four-phonon scattering, whose calculated rates are unsure once they are so high, the mean width would be 7.6%. The fitted force constants give no imaginary phonon.", "The solution itself came to 1.38 W/(m K), as a mean over directions. That and the figures below may be far off, and count as no values. In our tests, crystals that were too anharmonic mostly came out at 0.4 to 0.9 times their measured conductivities, but CuI at 4 times. The force constants were fitted to the forces in 36 randomly displaced supercells, with Born charges found by perturbation theory with r²SCAN.", "By direction, the solution came to 1.07 W/(m K) in the plane of a and b, and 2.01 along c.", "The heat capacity is 1.86 MJ/(m³ K). In displacements as large as classical thermal motion's, the cubic forces are 14% of the harmonic ones. The strongest bonds set that figure, which says little of a loosely held atom. Over all the modes, most of which carry little heat, the phonons' widths are on average 29.8% of their frequencies, and would be 7.6% without four-phonon scattering. Four-phonon collisions make 46% of the scattering of those that carry the heat.", "Half of the heat is carried by phonons below 81 cm⁻¹, and nine tenths below 287, in a spectrum that reaches 3634 and whose widest gap runs from 1276 to 3587. Half is carried by free paths of over 0.59 nm, in modes that hold 4.4% of the heat capacity. Half is carried by phonons that are faster than 2.1 km/s, and half by those that live longer than 0.28 ps. These medians follow whichever modes still carry the heat, so more scattering can raise them.", "By frequency, in steps of 50 cm⁻¹ from zero, the shares of the heat are 31, 23, 6, 8, 14, 8 and 6%, with 2% above 350. By branch, counted from the lowest at each wavevector, the first 6 carry 13, 3, 10, 4, 4 and 4%, and the other 150 together 61%.", "These are the 8 modes with the largest shares of the heat on this mesh of 90 wavevectors, each with its number of equivalent wavevectors, its frequency, speed and lifetime, and their joint share: branch 3 at q = (1/3, 0, 1/5), ×8, 42 cm⁻¹, 4.4 km/s, 0.57 ps, 6.5%; branch 1 at q = (1/3, 0, 1/5), ×8, 21 cm⁻¹, 2.6 km/s, 0.88 ps, 3.4%; branch 1 at q = (1/3, 0, 0), ×4, 15 cm⁻¹, 1.8 km/s, 3.1 ps, 3.4%; branch 5 at q = (0, 0, 1/5), ×2, 44 cm⁻¹, 6.3 km/s, 0.61 ps, 2.2%; branch 1 at q = (2/3, 0, 1/5), ×8, 33 cm⁻¹, 2.7 km/s, 0.59 ps, 1.9%; branch 4 at q = (1/3, 0, 1/5), ×8, 43 cm⁻¹, 3.5 km/s, 0.25 ps, 1.4%; branch 1 at q = (1/3, 1/3, 1/5), ×8, 37 cm⁻¹, 3.3 km/s, 0.24 ps, 1.3%; branch 1 at q = (0, 0, 1/5), ×2, 12 cm⁻¹, 2.5 km/s, 2.2 ps, 1.3%. The modes nearest Γ also stand for the longer waves that the mesh misses, so their shares, and those of the lowest frequencies, depend on the mesh. The four-phonon rates are sampled at random, so the lifetime and share of a mode that is scattered mostly that way can be far off.", "It would be 19% higher without four-phonon scattering, the same with one isotope of each element, and the same by relaxation times, which treat every collision as resisting the flow. Tunnelling between modes gives 88% of it, or 1.2 W/(m K), which is left out of the shares of the heat above. In grains of 100 nm, whose walls scatter every phonon, it is 1.38 W/(m K), or 100% as much. That includes 1.2 W/(m K) of tunnelling, which was calculated again with the walls' scattering added to the modes' widths. Of the heat in those grains, tunnelling aside, half is carried below 84 cm⁻¹ and nine tenths below 288, and the lowest three branches carry 26%. With tunnelling, the conductivity within such a grain is 1.07 W/(m K) along a, 1.07 along b and 2.01 along c. Tunnelling isn't calculated again for the mean values without four-phonon scattering and with one isotope of each element, but is held at 1.2 W/(m K).", "By the fitted force constants, the lowest optical mode at Γ is 14 cm⁻¹, with 67% of its kinetic energy on O (23% on O2 and 20% on O3), 17% on P and 15% on Zr; and the lowest mode of the waves that double the cell, at the zone-boundary point q = (0, 0, 1), is 11 cm⁻¹, with 91% of its kinetic energy on O (38% on O3 and 35% on O1). Under 40 cm⁻¹ the fit can be off by tens of cm⁻¹, and can hide a weak instability. A mode can be low because its atoms are heavy, so these shares needn't show which atom is held most loosely.", "At 300 K its phonons are strongly damped. Heat then also shifts their frequencies, which is left out, and can change the value by a third or more. The widths and the four-phonon share may be too high, and the conductivity too low, since the crystal has stiff bonds, with phonons up to 3634 cm⁻¹, and where such bonds swing, as in a molecular ion, this method can overstate four-phonon scattering. Hydrogen's zero-point motion is large, and its effect on the force constants is left out. In our test, r²SCAN gave LiH 1.5 times its measured conductivity, and NaH 3 times a pressed pellet's.", "In its harmonic spectrum, by frozen waves, a mode at Γ or on the zone's boundary is too soft, beside the calculation's noise, to be sure of its frequency or that it's real."]}, "run_times": {"this_property": ["Drawing of randomly displaced supercells: 5 s on 4 vCPUs (Intel Xeon).", "r²SCAN single point, 40 runs: from 12 s (208 atoms, 2 k-points) to 65 s (208 atoms, 4 k-points) on 16 vCPUs, summing to 18 min.", "r²SCAN DFPT permittivity and Born charges with their ground state (52 atoms, 3×3×3 k-mesh, further k-points of its own for the field's response): 46 s on 16 vCPUs (Intel Xeon).", "phono3py and FourPhonon, phonon Boltzmann transport with three-phonon scattering and randomly sampled four-phonon processes, after a fit of force constants to given forces (52 atoms, 90 three-phonon q-points): 8.2 min on 16 vCPUs (AMD EPYC).", "Together these used 7.3 vCPU-hours."]}}